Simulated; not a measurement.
{"formula": "Y3AuN", "space_group": "Pm-3m", "property": "orbital make-up of the electronic states", "method": {"name": "r²SCAN, with Löwdin's projections of the states", "program": "our DFT code", "known_error": "In our tests on 61 crystals, our DFT code and VASP agreed within 0.05 eV on a centre and 1 point on a share nine times in ten, but another choice of orbitals often changes a share by 10 to 60% of itself, and typically moves a centre by 0.1 eV, or by 0.3 for an early metal's d and 0.7 for a metal's p."}, "notes": ["Our DFT code projects the states on free atoms' orbitals, made orthogonal by Löwdin's method, and our own script averages over energy, so counts and shares are approximate.", "A shell's centre is the mean energy of the middle 80% of its filled states, over all its element's atoms, and its marks are the means around their 10% and 90% points. Its count includes its share of the bonds, so a formally empty shell has one too.", "What a shell has below the lowest energy that is counted, as in the 2s bands of N, O and F, is left out, so its count can be short.", "Energies are from the Fermi level, and states are counted down to −12 eV. A shell may have gaps between its marks, so its centre is a mean and needn't be a level. Weight in a distant band can pull a mark far out, and the centre too.", "Densities of states are of both spins, and are converged to about 5%, except beside narrow peaks and in dips. Those at the Fermi level are averaged over about 0.1 eV, so beside a steep edge they take in its tail.", "The rest of the states lies in shells that aren't named, such as most elements' outer s, or in no orbital, as between the atoms. Most metals' empty p shells aren't projected on, so their neighbours' counts and shares take in part of that weight.", "The d shell of Y is wide enough to take in part of the neighbours' states, so its weight in the filled states and at the Fermi level can be too high.", "These states are calculated without spin–orbit coupling, which would split Au 5d."], "caution": "The crystal's structure or ground state is in some doubt; see the notes after the results.", "structure": {"cell": {"a": 4.743}, "sites": [["Y", "3c", 0, 0.5, 0.5], ["Au", "1a", 0, 0, 0], ["N", "1b", 0.5, 0.5, 0.5]], "relaxed_in": "r²SCAN", "starting_structure": "a calculated one from the Alexandria database"}, "values": {"filled_shells": {"Y 4d": {"electrons_per_atom": 1.9, "centre_eV": -2.12, "lower_mark_eV": -4.8, "upper_mark_eV": -0.2}, "Au 5d": {"electrons_per_atom": 9.5, "centre_eV": -4.33, "lower_mark_eV": -4.6, "upper_mark_eV": -4.0}, "N 2p": {"electrons_per_atom": 4.2, "centre_eV": -3.87, "lower_mark_eV": -5.1, "upper_mark_eV": -2.9}}, "states_at_the_fermi_level_per_eV_per_atom": 0.85, "mean_states_per_eV_per_atom_in_ranges_from_the_fermi_level": {"−1.5 to 0 eV": 0.58, "−0.3 to 0 eV": 0.8, "0 to 0.3 eV": 0.8, "0 to 1.5 eV": 0.52}, "shares_at_the_fermi_level_percent": {"Y 4d": 80, "Au 5d": 3, "N 2p": 1, "the rest": 17}, "states_at_the_fermi_level_per_eV_per_atom_of_its_element": {"Y 4d": 1.14, "Au 5d": 0.11, "N 2p": 0.029}}, "ground_state": {"method": "r²SCAN", "program": "our DFT code", "energy_above_hull_meV_per_atom": 105, "magnetic_order": "ferromagnetic", "kind_of_order_is_decided_in_this_method": false}, "notes_on_the_results": {"notes": ["Within 1.5 eV of the Fermi level the density of states, per eV and atom and averaged over about 0.1 eV, is highest (0.95) at +0.10 eV. It stays above half of that from −0.88 to +0.28 eV. Within 1.5 eV of the Fermi level it is lowest (0.33) at +0.45 eV.", "The remaining notes are on the crystal's structure and ground state.", "The magnetic order is undecided, since the lowest states are too close to rank with confidence. DFT often gives a metal weak moments that the real one lacks, so this one's may not be real."]}, "run_times": {"this_property": ["Our DFT code, r²SCAN single point with density of states, 2 runs (5 atoms, 14×14×14 k-mesh for the density of states, spin-polarised): 49 s (8×8×8 k-mesh) and 64 s (11×11×11 k-mesh) on 4 vCPUs (Intel Xeon)."]}}